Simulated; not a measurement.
{"formula": "ZrHSI", "space_group": "R3m", "property": "relaxed structure and formation energy", "method": {"name": "r²SCAN+rVV10", "program": "dft", "known_error": "On layered crystals in our tests, it missed measured formation enthalpies by 0.08 eV per atom and volumes by 1.9% on average. Its competing phases and elements may have used any of our builds. Put on one zero, their energies agreed within 0.13 meV per atom in nine of ten, but about one magnetic run in fifty ended in another state."}, "notes": ["A learned potential took the relaxation's first steps, and DFT finished it. No distortion of lower symmetry was looked for, except any that an order of spins or orbitals brings, so the crystal may be unstable against one.", "The values with spin–orbit coupling rest on a further run, with no atom moved. All the others leave it out.", "The hull is built from a list of measured and predicted phases of these elements, in the same method. Most of those were relaxed by a learned potential and then loosely by DFT, which in a few left the potential's cell as it was.", "In our tests the cohesive energies of 22 transition metals missed by 0.4 eV per atom on average, and a compound carries its elements' errors in proportion.", "The formation energy leaves out zero-point energy, which matters with so much hydrogen.", "Our list of phases has no other structure of this formula, so none was compared.", "The gap in r²SCAN+rVV10 is typically 20 to 30% too narrow, by our tests."], "structure": {"cell": {"a": 3.646, "c": 20.593}, "sites": [["Zr", "3a", 0, 0, 0], ["H", "3a", 0, 0, 0.3416], ["S", "3a", 0, 0, 0.5928], ["I", "3a", 0, 0, 0.771]], "relaxed_in": "r²SCAN+rVV10", "before_relaxation": {"source": "a calculated one from the Alexandria database", "space_group": "R3m", "cell": {"a": 3.665, "c": 21.511}, "sites": [["Zr", "3a", 0, 0, 0], ["H", "3a", 0, 0, 0.3416], ["S", "3a", 0, 0, 0.5955], ["I", "3a", 0, 0, 0.7671]]}}, "values": {"formation_energy_eV_per_atom": -1.208, "energy_above_hull_meV_per_atom": 0, "cohesive_energy_eV_per_atom": 4.42, "band_gap_eV": 2.07, "gap_is_direct": false, "least_direct_gap_eV": 2.31, "density_g_per_cm3": 5.28, "volume_Å3_per_atom": 19.75, "magnetic_order": "none", "formation_energy_with_spin_orbit_eV_per_atom": -1.203, "band_gap_with_spin_orbit_eV": 2.01, "least_direct_gap_with_spin_orbit_eV": 2.23, "dimensions_of_bonding": 2, "is_polar": true, "nearest_neighbours_Å": {"Zr–H": 2.11, "Zr–S": 2.6, "H–I": 2.89}, "neighbours": {"Zr": "3 H at 2.11 Å, 3 S at 2.60 Å and 3 I at 3.01 Å", "H": "3 Zr at 2.11 Å", "S": "3 Zr at 2.60 Å", "I": "3 H at 2.89 Å and 3 Zr at 3.01 Å"}, "shortest_distances_of_other_pairs_Å": {"Zr–Zr": 3.65}, "lowest_mixture_of_other_formulas": [{"formula": "ZrH2S", "space_group": "R3m", "share_of_atoms": 0.5, "formation_energy_eV_per_atom": -1.058, "structure_is_by_analogy": true}, {"formula": "ZrI4", "space_group": "P2/c", "share_of_atoms": 0.312, "formation_energy_eV_per_atom": -1.061, "structure_is_from": "the Materials Project"}, {"formula": "ZrS2", "space_group": "P-3m1", "share_of_atoms": 0.188, "formation_energy_eV_per_atom": -1.796, "structure_is_from": "the Materials Project"}], "energy_above_that_mixture_meV_per_atom": -11}, "notes_on_the_results": {"notes": ["Through its 3 H, 3 S and 3 I, Zr shares faces with 6 Zr.", "The strongest bonds, judged by their lengths, form layers, and the shortest contact between those is S–I at 3.83 Å.", "The formation energy is relative to ω-Zr (lower in r²SCAN+rVV10 than its usual form), H₂ molecules, orthorhombic S₈ and solid I₂.", "No moments survive from a start with parallel spins.", "The band gap is indirect, from a point near k = (0.04, 0.04, 1.5) to a point near k = (0.14, 0.14, 0). The least direct gap lies at a point near k = (0.1, 0.1, 0). Here k is in the reciprocal axes of the conventional cell."]}, "run_times": {"relaxation_and_ground_state": ["The learned potential PET-MAD, first guess at the structure, which DFT may not use (4 atoms): 13 s on 4 vCPUs (Intel Xeon).", "r²SCAN+rVV10 single point, 2 runs (4 atoms): 4 s (100 k-points) and 6 s (108 k-points, spin-polarised) on 4 vCPUs (Intel Xeon).", "r²SCAN+rVV10 relaxation, 2 runs (4 atoms): 9 s (108 k-points, 8 steps) and 14 s (500 k-points, 5 steps) on 4 vCPUs (Intel Xeon).", "r²SCAN+rVV10 single point with band energies, 3 runs (4 atoms, 196 k-points): from 6 s (bands at 34 k-points) to 15 s (bands at 96 k-points) on 4 vCPUs (Intel Xeon), summing to 27 s.", "r²SCAN+rVV10+SOC single point with band energies (4 atoms, 100 k-points, bands at 13 k-points): 7 s on 4 vCPUs (Intel Xeon).", "Together these used 5.3 vCPU-minutes."]}}